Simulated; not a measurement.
{"formula": "Na2OsO5", "space_group": "Cc", "property": "effective masses", "method": {"name": "r²SCAN without spin–orbit coupling or phonons, as the bare bands' conductivity masses, averaged over each edge's carriers at 300 K", "program": "The DFT code and BoltzTraP2 26.3.1"}, "notes": ["A carrier's mass is the harmonic mean over directions.", "The distance to the next band is the least at one k-point, among the states within 0.1 eV of the edge.", "Spin–orbit coupling on its heavy atoms can change the masses markedly.", "Values are capped at 50 mₑ. A heavier mass is only rough, and the interpolation's noise can make it far too light.", "Coordinates of k are in the reciprocal axes of the conventional cell.", "The remaining notes are on the crystal's structure and ground state.", "The gap in r²SCAN is typically 20 to 30% too narrow, by our tests."], "caution": "Some of these results are doubtful; see the notes after them.", "values": {"electron_mass_mₑ": 5.3, "electron_masses_by_direction_mₑ": {"at 5° from the normal to the bc plane": 3.1, "along b": 4.8, "at 5° from c": 25}, "electron_density_of_states_mass_mₑ": 6.4, "effective_density_of_conduction_states_at_300_K_per_cm3": 4e+20, "conduction_bottom_at": "Γ", "distance_to_the_next_conduction_band_eV": 0.0, "hole_mass_mₑ": 11, "hole_masses_by_direction_mₑ": {"along b": 6.7, "at 4° from c": 9.5, "at 4° from the normal to the bc plane": "over 50"}, "hole_density_of_states_mass_mₑ": 14, "effective_density_of_valence_states_at_300_K_per_cm3": 1.3e+21, "valence_top_at": "near k = (0, 0.56, 0)", "distance_to_the_next_valence_band_eV": 0.0}, "structure": {"cell": {"a": 11.593, "b": 5.406, "c": 7.939, "beta": 116.08}, "sites": [["Na", "4a", 0, 0.0062, 0], ["Na", "4a", 0.2219, 0.4691, 0.4804], ["Os", "4a", 0.3652, 0.0361, 0.2038], ["O", "4a", 0.0199, 0.3833, 0.8845], ["O", "4a", 0.2103, 0.1055, 0.6186], ["O", "4a", 0.3012, 0.289, 0.2839], ["O", "4a", 0.3644, 0.1723, 0.0036], ["O", "4a", 0.4293, 0.2663, 0.7031]], "relaxed_in": "r²SCAN", "starting_structure": "a calculated one from the Alexandria database"}, "ground_state": {"method": "r²SCAN", "program": "dft", "energy_above_hull_meV_per_atom": 0, "magnetic_order": "none"}, "notes_on_the_results": {"notes": ["Holes, whose edge lies at a point near k = (0, 0.56, 0): 6.69 mₑ along b, 9.54 at 4° from c and 69 at 4° from the normal to the bc plane, with a harmonic mean of 11.2. Their density-of-states mass, with all bands and valleys, is 14.0 mₑ. At the edge's own wavevector, the next band lies 0.18 eV lower. Among the states within 0.1 eV of the edge, that vertical distance falls to zero.", "With spin–orbit coupling the conduction bottom is at a point near k = (0.22, 0.01, −0.31), so the electrons' masses may differ from these."], "on_the_method": {"known_error": "We have no test on bands as narrow as its electrons' and holes', whose masses depend strongly on the functional, and whose real carriers often hop as small polarons."}}, "run_times": {"this_property": ["r²SCAN single point with band energies, 5 runs (16 atoms, 45 k-points): from 13 s (bands at 299 k-points) to 37 s (bands at 320 k-points) on 16 vCPUs, summing to 1.9 min.", "BoltzTraP2, band interpolation and Boltzmann transport (16 atoms, 6 bands, 399 irreducible k-points): 8 s on 4 vCPUs (AMD EPYC).", "Together these used 30 vCPU-minutes."]}}